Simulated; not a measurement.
{"defect": "one of the stack's own Si–Si bonds", "passivant": "H and OH", "place": "0.2 Å into the amorphous SiO₂ from interface 2, Si(001) under SiO₂", "stack": "SiO₂ on Si(001)", "series": ["the passivants of one bond (at Si6–Si144, one of the stack's own Si–Si bonds) in a stack of SiO₂ on Si(001), by the passivant"], "model": "The clean cell has 258 atoms and is 12.2 × 12.2 Å in the plane. It repeats 18 Å of Si and 12 Å of amorphous SiO₂, with no vacuum. In the plane the Si has r²SCAN's lattice constant (a = 5.444 Å). The film is one small, fully bonded network of about 2.3 g/cm³, which stands in for the glass. The channel's atoms with one, two and three bonds to O number 2, 6 and 2 at interface 1, and 4, 5 and 2 at interface 2. The cell is one of 48 networks that were annealed by switching bonds under a model of springs, with six H atoms on chosen sorts of site. The learned potential PET-MAD relaxed the lowest, and r²SCAN chose among eight for a low energy, a clean gap, a small field in the channel and a usual density. The cell was aged until 47 anneals and pushes with PET-MAD proposed nothing that r²SCAN put 0.01 eV lower. r²SCAN then relaxed its atoms and its period. A real interface has many local structures, and this is only one.", "method": "Plane-wave PAW DFT in our DFT code, with waves that fade out about a cutoff of 510 eV and end at 561, the one k-point (¼, ¼, ¼) and 0.01 eV of Gaussian smearing. The meta-GGA r²SCAN and the screened hybrid HSE06 each relaxed all the atoms, at a fixed lattice. The learned potential PET-MAD, which knows no charge, relaxed 44 starts of the bare defect and 62 with the passivant, and proposed their forms. Rough neutral single points, and then the relaxed states' orbitals, suggested which charges could be stable with the Fermi level between about -1.6 and 2.7 eV on HSE06's scale below. No charge past ±4 was tried, nor past ±2 in a cell that differs from the clean one only by an O atom or an added H. r²SCAN relaxed the likeliest forms, and any that were built by rule, with the charge +2, +1 or 0 when bare and 0 with the passivant. In each charge that the bare defect or the passivated one held, it also relaxed any new form among the lowest two that another learned potential found from those forms and 32 or more distortions. For the bare and the passivated defect that search had two rounds, whose starts and forms are counted together, repeats included. The second had more and other distortions, and handed up to twice as many forms to r²SCAN. HSE06 relaxed the lowest of them, and further starts. Each charge's lowest state was then solved again with a free spin and a search for lower electronic states. A charge counts only if it stays at the defect, and its periodic images are removed by this study's own solution of Komsa and Pasquarello's model for layered dielectrics. The single points are only of the charges that HSE06 holds. So small a cell can't show a shallow level. A layer's band edges are calculated apart, in the same functional on a k-mesh, and lined up by the potential at its inner atoms. They are the bulk material's, and lack a thin layer's confinement, though a monolayer's are those of the lone sheet. A crystal's have r²SCAN's shift from spin–orbit coupling, which nothing else has, and a glass's lie in the tails of its bands. No energy has vibrations or temperature.", "known_errors": "Against 10 measured activation energies of H₂'s reaction with dangling bonds and of the H's loss, with zero-point terms, HSE06 was 0.35 eV off on average (16% of their size). That missed our marks, but beat predicting no change between like cases. The others' mean misses were: HISS 0.36 eV (17%), r²SCAN 0.39 eV (18%). At the Si and Ge of a channel, its barriers counted from H₂ in the gas were on average 0.33 eV too low (21%), and its energies to free an H atom 0.48 eV too high (18%). Some of the measured barriers count from H₂ dissolved in the oxide, which could move that first error by 0.1 eV (6%) either way. Those are all in Si, SiGe, SiC or SiO₂, and no other material's, passivant's or step's energy was checked. r²SCAN's anharmonic X–H stretches were on average 2.6% from 12 measured ones, some of them on free surfaces. That failed our check, as it did no better between like cases than predicting no change. Against 10 measured levels of dangling bonds at Si and SiC under SiO₂, HSE06 was 0.58 eV off on average (28% of the gap). That failed our check, as it did no better between like cases than predicting no change. On Si its +1/0 levels were on average 0.31 eV too low (28%), and its 0/−1 levels 0.13 eV too high (12%). On SiC those of a C adatom over a second-layer C, which may not be the measured centre, were 2.01 eV too high (62%). Against 46 measured levels of main-group defects in bulk crystals, placed in the middle of such stacks' channels, HSE06 gave a value for 43, and was 0.13 eV off on average (7% of the gap). That missed our marks, but beat predicting no change between like cases. Against 24 measured levels of transition metals placed likewise, HSE06 was 0.18 eV off on average (13% of the gap). That passed our check. Against 9 measured levels in insulators, which are less surely assigned, HSE06 gave a value for 7, and was 0.54 eV off on average (8% of the insulator's calculated gap), mostly too low. That missed our marks, but beat predicting no change between like cases. Against 36 measured valence offsets at insulators, HSE06 was 0.73 eV off on average (36% of their size), mostly too low. That missed our marks, but beat predicting no change between like cases. HSE06's isotropic hyperfine couplings were a median of 22% from 9 measured ones. That missed our marks, but beat predicting no change between like cases. This stack's HSE06 barrier for holes from Si into amorphous SiO₂, as a mean over its interfaces, is 0.74 eV (17%) under the median of 4 laboratories' measurements. This stack's HSE06 barrier for electrons from the valence edge of Si into amorphous SiO₂, as a mean over its interfaces, is 0.49 eV (12%) under the median of 2 laboratories' measurements. A 4×4 k-mesh moved r²SCAN's formation energies of seven defects by up to 0.03 eV (about 1%) in a stack on Si that is 12 Å wide, and a Si vacancy's by 0.18 eV (about 5%) in one of 11 Å. The search for forms had one round unless the method says two, and it can miss a lower one, above all in a glass. After one round, a harder search put some charge over 0.1 eV lower in r²SCAN in 18 of 70 random defects, by 0.55 eV on average (19% of those formation energies) and up to 1.3. After two, a third round did so in 8 of 50 others, by 0.47 eV on average (23% of those formation energies) and up to 1.0. A state with fewer than two unpaired electrons had our DFT code's light search for lower electronic states, and its standard one lowered none of 180 such states. In 139 defects, VASP's r²SCAN levels on the same structures differed by 0.02 eV on average (0.8% of the first layer's HSE06 gap). In 73 cases drawn at random, a wider search from another seed found a passivated form over 0.1 eV lower in r²SCAN for 21, by up to 3.44 eV (74% of its binding energy). In 69 cases, VASP's r²SCAN binding energy on the same structures differed by 0.03 eV on average (0.5%).", "notes": ["In each charge the search preferred forms in which each group stays whole. One with other bonds can be lower.", "Bare: Other charges were tried only in r²SCAN, which gave none that HSE06 took up. This cell can't show a shallow level.", "Bare: The defect may have further levels in its own layer's wider gap, since a charge whose orbital lies in the bands of Si can't be kept on it here.", "With the passivant: No other charge was run, as no form had an orbital at the defect that could take one in that range. This cell can't show a shallow level.", "With the passivant: The defect may have further levels in its own layer's wider gap, since a charge whose orbital lies in the bands of Si can't be kept on it here.", "With the passivant: In charge 0 it lies 1.6 Å into the amorphous SiO₂ from interface 2, Si(001) under SiO₂."], "conventions": "Edges, levels and orbitals count from each functional's own valence edge of Si, where that layer comes nearest to the bare defect. A built-in field makes that edge vary with depth, which moves any energy that changes the charge. A binding energy is what it takes to remove the passivant, and a reaction energy is negative where passivation gives energy off. An energy at an edge or at mid-gap has the Fermi level there in Si, and each defect in its lowest held charge. Atoms keep their numbers in the clean stack, added ones follow those, and z runs across the layers. Each near atom is at its periodic image nearest the defect, so a bond may cross the cell's edge. An IAO charge is an atom's charge in our DFT code's intrinsic atomic orbitals.", "band_edges_eV": {"HSE06": {"Si": {"valence": 0.0, "conduction": 1.13}, "amorphous SiO₂": {"valence": -3.86, "conduction": 3.61}}, "HISS": {"Si": {"valence": 0.0, "conduction": 1.41}, "amorphous SiO₂": {"valence": -4.38, "conduction": 4.17}}, "TASK": {"Si": {"valence": 0.0, "conduction": 1.0}, "amorphous SiO₂": {"valence": -3.65, "conduction": 4.84}}, "r²SCAN": {"Si": {"valence": 0.0, "conduction": 0.76}, "amorphous SiO₂": {"valence": -3.27, "conduction": 3.1}}, "G₀W₀ from HSE06, in the bulk crystal, on HSE06's scale, with no like correction to the defect's levels": {"known_error": "G₀W₀'s edges aren't shown to be better than the hybrids'. It has no vertex terms or vibrations, its gap of Si is 1.41 eV, or 26% over the 1.12 measured at room temperature, and a start from r²SCAN made seven crystals' gaps 6 to 15% narrower.", "Si": {"valence": -0.55, "conduction": 0.86}}}, "binding_energy_eV": {"against a free H atom and a free OH radical": {"with both in charge 0": {"HSE06": 5.3, "HISS": 5.41, "r²SCAN": 5.68}, "at the valence edge": {"HSE06": 5.3, "HISS": 5.41, "r²SCAN": 5.68}, "at mid-gap": {"HSE06": 5.3, "HISS": 5.41, "r²SCAN": 5.68}, "at the conduction edge": {"HSE06": 5.3, "HISS": 5.41, "r²SCAN": 5.68}}}, "reaction_energy_at_mid-gap_eV": {"exchanging atoms with H₂ molecules and O₂ molecules": {"HSE06": -2.65, "HISS": -2.91, "r²SCAN": -2.89}, "from H₂O": {"HSE06": -0.03, "HISS": -0.16, "r²SCAN": -0.41}}, "effect on the gap of Si": {"bare, it is neutral across the gap; with the passivant, it is neutral across the gap": ["HSE06", "HISS", "r²SCAN"]}, "lowest_held_charges_as_the_Fermi_level_rises_through_that_gap": {"bare": {"HSE06": ["0"], "HISS": ["0"], "TASK": ["0"], "r²SCAN": ["0"]}, "passivated": {"HSE06": ["0"], "HISS": ["0"], "r²SCAN": ["0"]}}, "charge_transition_levels_eV": {"bare": "No deep level was found.", "passivated": "No deep level was found."}, "agreement_of_the_functionals": {"spread_of_the_binding_energy_at_mid-gap": "0.38 eV, or 7% of HSE06's binding energy", "all_give_the_reaction_with_the_elements_one_sign": true, "all_give_one_effect_on_the_gap": true}, "bare_at_mid-gap_in_HSE06": [{"charge": "0", "net_spin_moment_mu_B": 0, "atoms": [{"atom": "Si6", "bonds_angstrom": {"O185": 1.68, "Si18": 2.343, "Si144": 2.349, "Si16": 2.352}, "bond_angles_degrees": [105.8, 108.5, 108.7, 109.1, 110.8, 113.8], "iao_charge": 0.47, "iao_charge_in_the_clean_stack": 0.47}, {"atom": "Si144", "bonds_angstrom": {"O209": 1.627, "O206": 1.64, "O184": 1.64, "Si6": 2.349}, "bond_angles_degrees": [104.1, 108.6, 109.2, 110.1, 110.3, 114.3], "iao_charge": 1.45, "iao_charge_in_the_clean_stack": 1.45}], "distances_across_the_defect_angstrom": {"Si6–Si144": 2.35}, "largest_move_of_a_host_atom_angstrom": {"within 5 Å": 0.0, "beyond": 0.01}, "included_correction_for_periodic_images_eV": 0.0}], "passivated_in_HSE06": [{"charge": "0", "net_spin_moment_mu_B": 0, "atoms": [{"atom": "H259", "bonds_angstrom": {"Si6": 1.46}, "iao_charge": -0.11}, {"atom": "O260", "bonds_angstrom": {"H261": 0.957, "Si144": 1.624}, "bond_angles_degrees": [116.2], "iao_charge": -0.83}, {"atom": "H261", "bonds_angstrom": {"O260": 0.957}, "iao_charge": 0.41}, {"atom": "Si6", "bonds_angstrom": {"H259": 1.46, "O185": 1.66, "Si16": 2.344, "Si18": 2.371}, "bond_angles_degrees": [104.7, 105.1, 108.8, 108.9, 114.3, 115.1], "iao_charge": 0.7, "iao_charge_in_the_clean_stack": 0.47}, {"atom": "Si144", "bonds_angstrom": {"O184": 1.616, "O209": 1.621, "O260": 1.624, "O206": 1.645}, "bond_angles_degrees": [101.3, 105.2, 105.7, 109.3, 117.6, 118.3], "iao_charge": 1.81, "iao_charge_in_the_clean_stack": 1.45}], "distances_across_the_defect_angstrom": {"Si6–Si144": 3.79}, "new_bonds_angstrom": {"Si6–H259": 1.46, "Si144–O260": 1.62, "O260–H261": 0.96}, "broken_bonds_angstrom": {"Si6–Si144": 3.79}, "largest_move_of_a_host_atom_angstrom": {"within 5 Å": 1.43, "beyond": 0.23}, "included_correction_for_periodic_images_eV": 0.0, "near_atoms_angstrom": {"Si144": [0.54, 0.31, -0.33], "O206": [-0.51, -0.95, -0.25], "O209": [-0.37, 1.59, -0.76], "O184": [1.3, 0.75, 1.03], "H259": [-1.52, 0.76, 1.06], "O260": [1.62, -0.24, -1.4], "H261": [1.58, -1.18, -1.6], "Si161": [-1.49, -1.53, -1.42], "Si6": [-2.22, 0.35, 2.27], "O248": [-0.8, -1.29, -2.87], "O250": [-2.92, -0.79, -1.39], "Si170": [-0.87, 2.73, -1.78], "Si10": [2.32, 1.28, 2.21], "H137": [2.8, -2.17, 0.95], "O218": [2.81, 1.94, -1.65], "Si18": [-1.12, -1.33, 3.54], "O185": [-3.68, -0.24, 1.76], "O226": [0.48, 0.67, -4.13], "O190": [4.37, -0.17, -0.64], "Si150": [4.12, 0.99, -1.78], "Si16": [-2.36, 2.3, 3.57], "O214": [2.85, -2.11, -3.48], "O212": [4.09, 0.24, -3.21], "Si146": [1.75, -2.91, -4.36], "Si5": [-5.14, -0.77, 2.29]}}], "hydrogen's_vibrations_in_r²SCAN": {"charge": "0", "stretches_with_only_that_bond's_atoms_moving_per_cm": [{"bond": "Si6–H259", "length_angstrom": 1.461, "with_H": {"harmonic": 2368, "anharmonic_fundamental": 2314}, "with_D": {"harmonic": 1704, "anharmonic_fundamental": 1676}}, {"bond": "O260–H261", "length_angstrom": 0.96, "with_H": {"harmonic": 3841, "anharmonic_fundamental": 3674}, "with_D": {"harmonic": 2796, "anharmonic_fundamental": 2707}}]}, "higher_forms_with_the_passivant": {"charge 0": {"r²SCAN": [{"eV_higher": 0.07, "net_spin_moment_mu_B": 0, "new_bonds_angstrom": {"Si6–H259": 1.46, "Si144–O260": 1.62, "O260–H261": 0.96}, "broken_bonds_angstrom": {"Si6–Si144": 3.75}}, {"eV_higher": 0.5, "net_spin_moment_mu_B": 0, "new_bonds_angstrom": {"Si6–O260": 1.68, "Si144–H259": 1.51, "Si144–O260": 1.99, "O260–H261": 0.98}, "broken_bonds_angstrom": {"Si6–Si144": 2.98}}]}}, "run_times": ["r²SCAN relaxation in our DFT code, 6 runs (258 atoms): 66 to 665 s each on 16 vCPUs (AMD EPYC, Intel Xeon).", "search of the defect's forms with the learned potential PET-MAD, 4 runs (258 to 261 atoms): 274 to 803 s each on 16 vCPUs (AMD EPYC, Intel Xeon).", "r²SCAN single point with a search for lower states in our DFT code, 2 runs (258 atoms): 119 to 128 s each on 16 vCPUs (AMD EPYC).", "r²SCAN rough single points on the proposed forms in our DFT code, 7 runs (258 to 261 atoms): 19 to 177 s each on 16 vCPUs (AMD EPYC, AMD EPYC 9755, Intel Xeon, Intel Xeon 6975P-C, Intel Xeon Platinum 8488C).", "relaxations with a learned potential, and not DFT, 4 runs (258 to 261 atoms): 5 to 12 s each on one shared H100.", "HSE06 relaxation in our DFT code, 2 runs (258 to 261 atoms): 20 to 21 s each on one H100.", "HSE06 single point with a search for lower states in our DFT code, 2 runs (258 atoms): 30 to 34 s each on one H200.", "HSE06 relaxation in our DFT code (258 atoms): 24 s on one H200.", "HISS single point with a search for lower states in our DFT code, 2 runs (258 atoms): 60 to 64 s each on one H200.", "TASK single point with a search for lower states in our DFT code, 2 runs (258 atoms): 103 to 136 s each on 16 vCPUs (AMD EPYC).", "r²SCAN relaxation in our DFT code, 8 runs (261 atoms): 11 to 13 s each on one H100.", "r²SCAN single point with a search for lower states in our DFT code (261 atoms): 11 s on one H100.", "HSE06 single point with a search for lower states in our DFT code (261 atoms): 35 s on one H100.", "HISS single point with a search for lower states in our DFT code (261 atoms): 50 s on one H100.", "r²SCAN displacements of hydrogen in our DFT code (261 atoms): 896 s on 16 vCPUs (AMD EPYC 9755)."]}